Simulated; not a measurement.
{"series": "Capture at the levels of Mg_Al–Zn_Al in wurtzite AlN", "what_changes": "the charge", "about": "These values are gathered from the members' own records, and the series may have further members that aren't given here. A pair of members is compared in the methods that have both. The methods disagree on it if two put it in opposite orders, each by more than any stated margin, and it's otherwise too close to tell if one is within that margin. Signs are counted likewise. A percentage is null where the mean size is within the margin. Agreement between methods doesn't show that they're right.", "quantities": [{"quantity": "the level above the valence band, in eV", "methods_and_checks": ["DFT, in supercells of 120 to 224 sites, with the screened hybrid HSE06, r²SCAN with 1/ε∞ of exact exchange (DD-r²SCAN), the middle-range hybrid HISS and plain r²SCAN. Each has its own band edges and its own curves, along the line between the two charges' minima. A small v is a vacancy. HSE06's levels passed their lab check, missing 55 measured ones, mostly in Si, Ge and GaN, by 0.13 eV on average (10% of the gap), while HISS's and r²SCAN's failed it. HSE06's differences within a host missed by 0.14 eV, nearly their own mean size, its only three in oxides were about 0.4 eV too shallow, and no gate oxide or silicon nitride was checked."], "members": [{"member": "(+1/0)", "note": "Its own record has further notes. It's outside the gap in r²SCAN.", "HSE06": 0.18, "DD-r²SCAN": 0.61, "HISS": 0.46, "r²SCAN": -0.16}, {"member": "(0/-1)", "note": "Its own record has further notes.", "HSE06": 0.59, "DD-r²SCAN": 1.05, "HISS": 0.93, "r²SCAN": 0.32}, {"member": "(-1/-2)", "note": "Its own record has further notes.", "HSE06": 1.71, "DD-r²SCAN": 2.23, "HISS": 2.14, "r²SCAN": 1.33}], "agreement": {"margin": 0.03, "all methods": {"on_each_pair's_order": {"agree": 3, "disagree": 0}}, "DD-r²SCAN against HSE06": {"on_each_member's_sign": {"agree": 3, "disagree": 0}, "on_each_pair's_order": {"agree": 3, "disagree": 0}, "mean_difference": 0.47, "mean_absolute_difference_as_percent_of_the_mean_size": 56.9, "mean_absolute_difference_in_changes_between_members_as_percent_of_their_mean_size": 5.9}, "HISS against HSE06": {"on_each_member's_sign": {"agree": 3, "disagree": 0}, "on_each_pair's_order": {"agree": 3, "disagree": 0}, "mean_difference": 0.35, "mean_absolute_difference_as_percent_of_the_mean_size": 42.3, "mean_absolute_difference_in_changes_between_members_as_percent_of_their_mean_size": 9.8}, "r²SCAN against HSE06": {"on_each_pair's_order": {"agree": 3, "disagree": 0}, "mean_difference": -0.33, "mean_absolute_difference_as_percent_of_the_mean_size": 39.9, "mean_absolute_difference_in_changes_between_members_as_percent_of_their_mean_size": 7.2}}}, {"quantity": "the mean of the two charges' relaxation energies, in eV", "methods_and_checks": ["DFT, in supercells of 120 to 224 sites, with the screened hybrid HSE06, r²SCAN with 1/ε∞ of exact exchange (DD-r²SCAN), the middle-range hybrid HISS and plain r²SCAN. Each has its own band edges and its own curves, along the line between the two charges' minima. A small v is a vacancy. These missed their lab check: 20 in HSE06, mostly in GaN, were too large by 0.17 eV on average (53% of their mean), as an offset and not a factor, though changes within a host were good to 28%."], "members": [{"member": "(+1/0)", "note": "Its own record has further notes.", "HSE06": 0.53, "DD-r²SCAN": 0.66, "HISS": 0.79, "r²SCAN": 0.29}, {"member": "(0/-1)", "note": "Its own record has further notes.", "HSE06": 0.57, "DD-r²SCAN": 0.72, "HISS": 0.85, "r²SCAN": 0.31}, {"member": "(-1/-2)", "note": "Its own record has further notes.", "HSE06": 0.66, "DD-r²SCAN": 0.75, "HISS": 0.84, "r²SCAN": 0.51}], "agreement": {"margin": 0.03, "all methods": {"on_each_member's_sign": {"agree": 3, "disagree": 0}, "on_each_pair's_order": {"disagree": 0}}, "DD-r²SCAN against HSE06": {"on_each_member's_sign": {"agree": 3, "disagree": 0}, "on_each_pair's_order": {"disagree": 0}, "mean_difference": 0.123, "mean_absolute_difference_as_percent_of_the_mean_size": 21.0, "mean_absolute_difference_in_changes_between_members_as_percent_of_their_mean_size": 46.2}, "HISS against HSE06": {"on_each_member's_sign": {"agree": 3, "disagree": 0}, "on_each_pair's_order": {"disagree": 0}, "mean_difference": 0.24, "mean_absolute_difference_as_percent_of_the_mean_size": 40.9, "mean_absolute_difference_in_changes_between_members_as_percent_of_their_mean_size": 76.9}, "r²SCAN against HSE06": {"on_each_member's_sign": {"agree": 3, "disagree": 0}, "on_each_pair's_order": {"disagree": 0}, "mean_difference": -0.217, "mean_absolute_difference_as_percent_of_the_mean_size": 36.9, "mean_absolute_difference_in_changes_between_members_as_percent_of_their_mean_size": 84.6}}}, {"quantity": "the classical barrier to capturing a hole, in eV, where the level is in the gap and the curves give one under 2.5", "methods_and_checks": ["DFT, in supercells of 120 to 224 sites, with the screened hybrid HSE06, r²SCAN with 1/ε∞ of exact exchange (DD-r²SCAN), the middle-range hybrid HISS and plain r²SCAN. Each has its own band edges and its own curves, along the line between the two charges' minima. A small v is a vacancy. These missed their lab check: half of 16 in HSE06 were 0.12 to 2.3 eV where the measured activation energy is under 0.09, so a high one doesn't show that the real capture is slow."], "members": [{"member": "(+1/0)", "note": "Its own record has further notes. DD-r²SCAN's and HISS's rest on an extended curve.", "HSE06": 0.06, "DD-r²SCAN": 0.0, "HISS": 0.03}, {"member": "(0/-1)", "note": "Its own record has further notes. HSE06's, DD-r²SCAN's, HISS's and r²SCAN's rest on an extended curve.", "HSE06": 0.01, "HISS": 0.02, "r²SCAN": 0.0}, {"member": "(-1/-2)", "note": "Its own record has further notes. HSE06's, HISS's and r²SCAN's rest on an extended curve."}]}]}